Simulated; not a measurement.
{"formula": "K3TiBr6", "space_group": "P2_1/c", "property": "magnetic ground state among collinear orders", "method": {"name": "r²SCAN+U+rVV10 (U = 1.4 eV on Ti)", "program": "dft", "known_error": "On oxides and halides with a U in our tests, it told rightly whether a magnet has a net moment or is an antiferromagnet in 158 of 184, missed measured ordered moments by 0.3 μB on average, and gave an order to 10 of 11 that really have none. Its competing phases and elements may have used any of our builds. Put on one zero, their energies agreed within 0.13 meV per atom in nine of ten, but about one magnetic run in fifty ended in another state."}, "notes": ["The moments are spins alone, and a site's is that within a sphere whose radius is about 0.4 of its atom's shortest bond.", "In our tests on five chlorides and bromides, the gap in r²SCAN with a U was up to 1.5 eV too narrow.", "A U can give moments to a compound with one d electron that really has none, as it does the metal SrVO₃, and VO₂, whose ions really pair."], "caution": "Some of these results are doubtful; see the notes after them.", "structure": {"cell": {"a": 7.353, "b": 8.111, "c": 13.082, "beta": 124.06}, "sites": [["K", "2a", 0, 0, 0], ["K", "4e", 0.2957, 0.0929, 0.7566], ["Ti", "2d", 0.5, 0, 0.5], ["Br", "4e", 0.1569, 0.0349, 0.2778], ["Br", "4e", 0.2599, 0.662, 0.0547], ["Br", "4e", 0.4081, 0.2189, 0.0622]], "relaxed_in": "r²SCAN+U+rVV10 (U = 1.4 eV on Ti)", "starting_structure": "a calculated one from the Alexandria database"}, "values": {"magnetic_order": "ferromagnetic", "kind_of_order_is_decided_in_this_method": false, "net_moment_μB_per_formula_unit": 1.0, "magnetisation_T": 0.036, "site_moments_μB": {"Ti": 0.89}, "list_of_orders": [{"order": "parallel spins", "energy_meV_per_magnetic_atom": 0}, {"order": "spins opposed in all of the Ti–Ti pairs at 7.35 Å and none at 7.70 Å", "energy_meV_per_magnetic_atom": 0.1}, {"order": "spins opposed in none of the Ti–Ti pairs at 7.35 Å and half at 7.70 Å", "energy_meV_per_magnetic_atom": 0.1}, {"order": "spins opposed in all of the Ti–Ti pairs at 7.35 Å and half at 7.70 Å", "energy_meV_per_magnetic_atom": 0.2}]}, "ground_state": {"method": "r²SCAN+U+rVV10", "program": "dft", "energy_above_hull_meV_per_atom": 0}, "notes_on_the_results": {"notes": ["By their coarse meshes of k-points, the list's energies can be several meV off.", "The magnetic order is undecided, since the lowest states are too close to rank with confidence. One of them has opposed spins and no net moment, and the values are for another. The spins lie 7.4 Å or more apart and hardly couple, so they would be paramagnetic at all but the lowest temperatures.", "This is the lowest state found from seven collinear starts. The list's distances and energies, per Ti, are from rougher runs with fewer k-points, on the structure relaxed from parallel spins. The gap depends on the order: in r²SCAN+U+rVV10 and on the same k-points, another state, with opposed spins and no net moment, has a gap that is 0.06 eV wider. The list leaves out further states, from +0.2 up.", "The electrons with a U may settle in several states, and this is the lowest that a search found in this cell."]}}